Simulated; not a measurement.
{"formula": "FeAl", "space_group": "P4/mmm", "property": "magnetic ground state among collinear orders", "method": {"name": "r²SCAN", "program": "dft", "known_error": "On metals of V to Ni other than oxides and halides in our tests, it told rightly whether a magnet has a net moment or is an antiferromagnet in 82 of 96, made strong magnets' net moments 14% too large on average, and gave moments to 13 of 22 that have no magnetic order."}, "notes": ["The moments are spins alone, and a site's is that within a sphere whose radius is about 0.4 of its atom's shortest bond.", "A real form can lie above another if it is made at high pressure or temperature. DFT can also misrank two forms, as r²SCAN puts rutile above anatase, and hcp Co above bcc.", "r²SCAN puts the magnetic metals Cr, Fe and Co too low in energy beside many of their compounds, so one that has been made can seem unstable, most of all where that element is among its competing phases.", "r²SCAN can give a metal moments that are too large, or that the real one lacks, and can choose the wrong order."], "caution": "Some of these results are doubtful; see the notes after them.", "values": {"magnetic_order": "antiferromagnetic", "kind_of_order_is_decided_in_this_method": true, "net_moment_μB_per_formula_unit": 0.0, "site_moments_μB": {"Fe": [2.27, -2.27]}, "list_of_orders": [{"order": "the ground state's order (spins opposed in 2/3 of the Fe–Fe pairs at 2.94 Å)", "energy_meV_per_magnetic_atom": -170}, {"order": "spins opposed in 1/3 of the Fe–Fe pairs at 2.94 Å", "energy_meV_per_magnetic_atom": -75}, {"order": "spins opposed in all of the Fe–Fe pairs at 2.94 Å", "energy_meV_per_magnetic_atom": -21}, {"order": "parallel spins", "energy_meV_per_magnetic_atom": 0}]}, "structure": {"cell": {"a": 3.052, "c": 2.711}, "sites": [["Fe", "1a", 0, 0, 0], ["Al", "1d", 0.5, 0.5, 0.5]], "relaxed_in": "r²SCAN", "starting_structure": "a measured one from the Crystallography Open Database"}, "measured": ["Measurements find no magnetic order (quoted by Sözen et al., arXiv:2101.06050, 2021)."], "ground_state": {"method": "r²SCAN", "program": "dft", "energy_above_hull_meV_per_atom": 45}, "notes_on_the_results": {"notes": ["By their coarse meshes of k-points, the list's energies can be several meV off.", "The crystal's relaxation began in space group Pm-3m with 2 atoms in the primitive cell, and didn't keep that symmetry.", "Another structure of this formula, one built by analogy with a form of FeGa, in space group R-3m, lies 34 meV per atom below the crystal.", "Spins are parallel out to 2.71 Å, and opposed in all of the Fe–Fe pairs at 3.05 Å and in all at 4.08 Å. The spins form alternating (110) layers, 2.2 Å apart.", "This is the lowest state found from 15 collinear starts. The list's distances and energies, per Fe, are from rougher runs with fewer k-points, on one structure from earlier in the search, far from the final one. With the two compared states relaxed and with the full k-points, this state lies 179 meV per Fe below parallel spins."]}}